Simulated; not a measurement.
{"formula": "CaZnOS", "space_group": "P6_3mc", "property": "relaxed structure and ground state", "method": {"name": "r²SCAN", "program": "ABINIT 10.8.3", "in_general": "The crystal is relaxed with density functional theory in ABINIT, a plane-wave PAW code, using r²SCAN, a meta-GGA functional, with spin. DFT starts from a learned potential's guess (PET-MAD or PET-OMat) where that lies near the starting structure, and from the starting structure too where the guess goes far. A few collinear magnetic orders are tried wherever a moment survives, and the relaxation keeps the starting symmetry unless such an order lowers it. All this is at 0 K, for perfectly ordered crystals, without zero-point energy, spin–orbit coupling, a Hubbard U or long-range dispersion forces. ABINIT's PAW files are the JTH set, which was made with PBE.", "caveats": ["With this program's PAW files, the formation energies of some oxides, nitrides and fluorides lay 0.04 to 0.07 eV per atom from another program's in tests."]}, "structure": {"cell": {"a": 3.751, "c": 11.334}, "sites": [["Ca", "2b", "1/3", "2/3", 0], ["Zn", "2a", 0, 0, 0.2289], ["O", "2a", 0, 0, 0.0613], ["S", "2b", "1/3", "2/3", 0.3106]], "relaxed_in": "r²SCAN", "starting_structure": "a calculated one from the Materials Project", "before_relaxation": {"space_group": "P6_3mc", "cell": {"a": 3.779, "c": 11.515}, "sites": [["Ca", "2b", "1/3", "2/3", 0], ["Zn", "2a", 0, 0, 0.2287], ["O", "2a", 0, 0, 0.0609], ["S", "2b", "1/3", "2/3", 0.3107]]}}, "values": {"volume_Å3_per_atom": 17.26, "density_g_per_cm3": 3.69, "formation_energy_eV_per_atom": -2.096, "band_gap_eV": 3.37, "least_direct_gap_eV": 3.37, "magnetic_order": "none"}, "notes_on_the_results": {"notes": ["Relaxed CaZnOS: space group P6_3mc, 8 atoms in the primitive cell, 17.26 Å³ per atom, 3.69 g/cm³", "Neighbours: Ca has 3 O at 2.27 Å and 3 S at 3.05 Å [CaO₃S₃ octahedron, angles 76 to 111°; 1 more S at 3.52 Å]. Zn has 1 O at 1.90 Å and 3 S at 2.36 Å [ZnOS₃ tetrahedron, angles 106 to 113°]. O has 1 Zn at 1.90 Å and 3 Ca at 2.27 Å. S has 3 Zn at 2.36 Å and 3 Ca at 3.05 Å. The shortest Ca–Zn distance is 3.38 Å, Ca–Ca 3.75 Å and Zn–Zn 3.75 Å.", "Formation energy: −2.096 eV per atom, from fcc Ca (space group Fm-3m), hcp Zn (space group P6_3/mmc), O₂ molecules and orthorhombic S₈ (space group Fddd).", "Magnetism: no moments survive from a start with parallel spins.", "Band gap (r²SCAN): 3.37 eV, direct, at Γ."]}, "run_times": {"this_calculation": ["ABINIT, r²SCAN single point, 2 runs (8 atoms): 77 s (192 k-points) and 99 s (50 k-points, spin-polarised, light settings) on 16 vCPUs (Intel Xeon).", "The learned potential PET-OMat, finite-difference Hessian to precondition DFT's relaxation (8 atoms): 10 s on 4 vCPUs (Intel Xeon).", "ABINIT, r²SCAN relaxation (8 atoms, 50 k-points, 3 steps): 2.6 min on 16 vCPUs (Intel Xeon).", "ABINIT, r²SCAN single point with band energies (8 atoms, 72 k-points, bands at 66 k-points): 1.8 min on 16 vCPUs (Intel Xeon).", "Together these used 2.0 vCPU-hours."]}}